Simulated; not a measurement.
{"material": "amorphous SiO₂/largely crystalline HfO₂ with an oxide layer of 50% Ac and 50% Sn", "family": "dipole layers between amorphous silica and largely crystalline hafnia", "design": {"dopant": "Ac", "codopant": "Sn", "share": 50}, "added_cations_1e14_per_cm2": {"Ac": 3.63, "Sn": 3.63}, "method": "Learned potentials made this structure. NEP89 quenched the two films, and PET-MAD relaxed them, and then, with every mass set to 25 u, melted the middle of the stack at 5000 K, held it at 3200 K for 4.5 ps, cooled it to 1400 K in 9 ps and then to 100 K, and relaxed it. r²SCAN at 500 eV (PAW, Γ point, dipole correction) then relaxed it for up to 12 steps, towards 0.12 eV/Å. Atoms tagged 0 stayed where the potentials put them, and those tagged 2 moved as one body. The undoped stacks' and crystalline oxides' values were calculated beforehand in the DFT code, with the same PAW files. A threshold shift is the vacuum step of a blank, which is the same stack with a layer of HfO₂, less this stack's.", "check_against_measurements": "This method missed its check: for six elements, differences between mean shifts were 0.32 V off, where 0.25 was allowed and predicting no change gives 0.44. That supports a large change's direction, and not its size. The other quantities are unchecked. No measured shift was compared for Ac. No measured shift was compared for Sn.", "limits": "There is no silicon channel, gate metal or fixed charge, and the layer was put at the interface by hand. The potentials have no explicit long-range electrostatics. PET-MAD's energies favour large dipoles more than r²SCAN's do, so it probably exaggerates differences between layers. The slab's free faces can set its gap. The melt's height is fixed by an assumed volume for each oxide, which the added thickness mostly repeats.", "note": "This is one small glass. Its step scatters from glass to glass by 0.6 to 1.2 V, depending on the layer, so only the mean of many is a prediction. A state's shares are as the DFT code divides it among the atoms, and another division would give other shares.", "zero_of_the_shifts": "The blank only adds HfO₂ to HfO₂, which should shift nothing, yet its vacuum step lies 0.26 ± 0.05 V from that of the stack with no layer, for an unknown cause. So the zero of these shifts is unsure by about that much, and those from the blank were mostly more negative than the measured ones.", "threshold_shift_of_all_cells_V": {"mean": -0.503, "standard_error": 0.077, "cells": 111, "mean_from_the_stack_with_no_layer": -0.244}, "r2SCAN": {"vacuum_step_hafnia_less_silica_eV": -1.838, "slab_gap_eV": 1.506, "highest_filled_state_shares": {"O": 0.93, "Si": 0.03, "Hf": 0.0, "Ac": 0.04, "Sn": 0.0}, "lowest_empty_state_shares": {"O": 0.57, "Si": 0.02, "Hf": 0.02, "Ac": 0.03, "Sn": 0.36}, "threshold_shift_V": 0.254, "largest_force_left_eV_per_angstrom": 2.023, "dopants": {"Ac": {"effective_coordination_number": 5.11, "oxygen_bond_angstrom": 2.508, "share_of_its_oxygens_on_Si": 0.6, "share_of_its_oxygens_on_Hf": 0.3}, "Sn": {"effective_coordination_number": 5.2, "oxygen_bond_angstrom": 2.078, "share_of_its_oxygens_on_Si": 0.56, "share_of_its_oxygens_on_Hf": 0.5}}, "Si_O_Si_bridges": 39, "oxygens_on_one_Si": 19, "O_O_bonds": 0}, "structure_from_the_learned_potentials": {"cell_angstrom": [10.5, 10.5, 30.0], "elements": "O O Si O O O O Si O O O Si O O O Si O Si Si O O O O O O O Si O Si Si O O O Si O O Si O Si O Si O O O O Si O O Si O Si O O O O Si O O Si O O Si Si O O Si Si O Si Si O O O Hf O Hf O Hf Hf Hf Hf Hf O O O O O Hf O O O O O O O Hf O Hf O Hf O Hf O O Hf O Hf O Hf O O O Hf O O O O Hf O O O O O Hf O Hf Hf O O O Hf O Hf O O O O Hf O Hf O O O O Ac Sn O Sn O Sn O Ac O O O O O Ac O O O O Ac O Sn O", "tags": "0111011001111001111101001101100101010000011001100000110001111011000011011112221212222212111212112221222111221211112221221212112112111111222221211111111111111111111111", "positions_angstrom": [[8.967, 6.445, 8.434], [0.067, 8.792, 17.106], [2.646, 3.169, 11.911], [5.198, 6.67, 10.0], [9.405, 0.626, 8.32], [0.576, 10.401, 10.489], [8.126, 3.918, 13.15], [9.169, 3.607, 6.565], [5.308, 5.463, 5.606], [9.063, 4.844, 10.544], [0.486, 8.34, 14.533], [8.513, 5.122, 12.102], [5.409, 7.84, 12.179], [7.286, 8.563, 8.197], [1.901, 3.538, 7.847], [1.613, 9.147, 10.887], [8.474, 10.484, 10.673], [2.044, 4.36, 9.236], [9.703, 10.27, 9.664], [2.856, 9.43, 9.889], [4.008, 9.13, 7.686], [3.625, 4.746, 9.387], [6.119, 5.39, 8.039], [0.86, 5.498, 9.107], [4.476, 9.391, 14.094], [7.734, 1.758, 16.229], [3.455, 10.267, 8.682], [9.587, 6.058, 12.784], [5.259, 9.381, 12.668], [6.698, 5.622, 6.487], [3.082, 10.198, 5.524], [2.024, 9.283, 12.438], [2.336, 0.606, 7.858], [10.431, 7.68, 15.887], [7.866, 4.524, 6.14], [1.238, 2.886, 17.061], [9.377, 0.523, 6.693], [7.292, 7.122, 6.131], [1.704, 3.716, 6.244], [3.676, 7.601, 5.391], [1.979, 0.696, 6.263], [1.097, 7.644, 10.813], [3.115, 4.542, 12.678], [3.804, 6.419, 7.571], [4.608, 0.813, 9.205], [4.284, 8.14, 15.213], [6.444, 1.497, 11.108], [8.884, 2.026, 6.24], [8.414, 7.812, 9.108], [9.402, 3.874, 8.15], [4.685, 5.792, 8.762], [0.396, 0.261, 6.115], [1.729, 3.556, 10.587], [5.766, 2.561, 14.476], [2.661, 4.949, 5.681], [9.754, 5.168, 9.055], [0.123, 4.007, 5.882], [1.799, 2.167, 12.798], [7.564, 0.562, 11.848], [8.52, 1.266, 12.934], [7.64, 7.644, 10.522], [7.172, 8.71, 6.564], [2.714, 2.788, 16.439], [4.015, 2.471, 11.279], [8.358, 9.813, 6.194], [4.127, 9.036, 6.07], [3.829, 6.07, 5.988], [2.122, 2.226, 5.687], [6.305, 6.967, 11.134], [4.868, 1.207, 10.795], [5.762, 9.239, 5.898], [9.699, 8.738, 9.173], [9.465, 1.692, 18.393], [7.14, 6.882, 16.489], [4.119, 6.614, 17.34], [3.93, 9.469, 23.074], [0.428, 5.588, 24.554], [2.177, 1.632, 24.178], [3.82, 8.287, 18.521], [7.425, 4.225, 23.084], [5.824, 5.806, 20.404], [2.178, 6.884, 24.182], [9.168, 5.635, 22.603], [7.43, 8.033, 24.609], [9.166, 0.384, 22.591], [0.428, 8.03, 24.605], [3.856, 9.753, 21.024], [0.427, 4.222, 23.08], [7.467, 9.715, 20.964], [5.772, 7.43, 15.174], [7.197, 1.54, 19.895], [5.681, 8.354, 22.794], [5.52, 4.327, 19.045], [2.177, 5.634, 22.599], [0.494, 7.03, 20.758], [0.41, 8.442, 19.232], [7.425, 2.78, 24.607], [7.427, 9.471, 23.075], [9.174, 3.108, 22.791], [9.211, 5.771, 20.451], [9.177, 8.354, 22.79], [0.426, 9.47, 23.076], [7.422, 0.338, 24.549], [0.536, 4.483, 20.863], [7.54, 8.432, 19.243], [0.485, 9.738, 20.904], [9.173, 1.634, 24.177], [5.676, 3.108, 22.793], [2.199, 0.436, 20.501], [5.679, 5.636, 22.601], [1.916, 7.12, 18.652], [3.829, 8.992, 16.521], [0.448, 3.064, 19.036], [6.879, 4.953, 16.105], [3.929, 0.335, 24.548], [2.179, 3.105, 22.788], [0.428, 2.778, 24.6], [9.031, 0.761, 20.41], [5.675, 0.385, 22.589], [3.928, 8.029, 24.605], [7.413, 7.038, 20.781], [2.178, 8.355, 22.79], [9.433, 4.483, 18.843], [5.679, 6.884, 24.187], [2.245, 4.597, 18.8], [3.851, 3.25, 19.371], [5.676, 1.63, 24.178], [7.501, 4.522, 20.908], [2.193, 2.018, 19.298], [0.42, 0.337, 24.547], [5.664, 0.269, 20.512], [7.608, 9.099, 17.19], [2.18, 5.911, 20.472], [5.553, 9.346, 19.055], [3.345, 6.973, 14.601], [4.069, 2.582, 17.409], [7.424, 5.588, 24.565], [9.176, 6.885, 24.186], [3.924, 2.777, 24.607], [3.928, 4.221, 23.081], [2.175, 0.382, 22.595], [3.018, 1.576, 15.399], [3.928, 5.587, 24.556], [3.81, 4.514, 20.996], [1.331, 6.701, 12.936], [9.06, 0.033, 17.007], [4.486, 10.415, 11.712], [5.038, 0.989, 15.903], [9.213, 9.799, 19.042], [2.393, 5.773, 17.062], [6.783, 9.929, 12.727], [7.471, 3.402, 18.049], [0.787, 6.288, 16.125], [0.179, 1.817, 20.664], [3.032, 4.291, 15.797], [2.24, 9.604, 18.957], [4.058, 6.951, 20.167], [1.324, 0.288, 14.094], [9.968, 0.599, 15.415], [4.31, 1.703, 20.479], [8.921, 7.13, 15.767], [6.549, 6.803, 18.437], [4.968, 4.937, 14.244], [6.893, 5.694, 11.966], [7.766, 2.399, 14.348], [9.227, 7.24, 18.987]]}, "structure_after_r2SCAN": {"cell_angstrom": [10.5, 10.5, 30.0], "elements": "O O Si O O O O Si O O O Si O O O Si O Si Si O O O O O O O Si O Si Si O O O Si O O Si O Si O Si O O O O Si O O Si O Si O O O O Si O O Si O O Si Si O O Si Si O Si Si O O O Hf O Hf O Hf Hf Hf Hf Hf O O O O O Hf O O O O O O O Hf O Hf O Hf O Hf O O Hf O Hf O Hf O O O Hf O O O O Hf O O O O O Hf O Hf Hf O O O Hf O Hf O O O O Hf O Hf O O O O Ac Sn O Sn O Sn O Ac O O O O O Ac O O O O Ac O Sn O", "tags": "0111011001111001111101001101100101010000011001100000110001111011000011011112221212222212111212112221222111221211112221221212112112111111222221211111111111111111111111", "positions_angstrom": [[8.967, 6.445, 8.434], [0.232, 9.278, 16.838], [2.785, 3.341, 11.89], [5.197, 6.689, 10.016], [9.405, 0.626, 8.32], [0.569, 10.433, 10.465], [7.985, 4.015, 13.243], [9.169, 3.607, 6.565], [5.308, 5.463, 5.606], [9.063, 4.821, 10.548], [0.474, 8.6, 14.371], [8.549, 5.125, 12.099], [5.516, 7.951, 12.196], [7.286, 8.563, 8.197], [1.901, 3.538, 7.847], [1.642, 9.233, 10.91], [8.449, 10.377, 10.589], [2.053, 4.373, 9.219], [9.714, 10.235, 9.625], [2.878, 9.457, 9.909], [4.008, 9.13, 7.686], [3.639, 4.747, 9.386], [6.119, 5.39, 8.039], [0.86, 5.498, 9.107], [4.675, 9.683, 14.132], [7.293, 1.464, 16.239], [3.455, 10.267, 8.682], [9.632, 6.032, 12.793], [5.403, 9.511, 12.682], [6.698, 5.622, 6.487], [3.082, 10.198, 5.524], [2.096, 9.492, 12.43], [2.336, 0.606, 7.858], [10.58, 7.977, 15.781], [7.866, 4.524, 6.14], [1.591, 3.204, 16.773], [9.377, 0.523, 6.693], [7.292, 7.122, 6.131], [1.704, 3.716, 6.244], [3.676, 7.601, 5.391], [1.979, 0.696, 6.263], [1.177, 7.712, 10.876], [3.335, 4.721, 12.574], [3.804, 6.419, 7.571], [4.608, 0.813, 9.205], [4.652, 8.499, 15.424], [6.51, 1.564, 10.963], [8.884, 2.026, 6.24], [8.414, 7.812, 9.108], [9.402, 3.874, 8.15], [4.685, 5.792, 8.762], [0.396, 0.261, 6.115], [1.787, 3.598, 10.596], [5.93, 2.363, 14.285], [2.661, 4.949, 5.681], [9.754, 5.168, 9.055], [0.123, 4.007, 5.882], [1.896, 2.473, 12.869], [7.63, 0.643, 11.696], [8.659, 1.446, 12.629], [7.675, 7.689, 10.534], [7.172, 8.71, 6.564], [3.079, 3.143, 16.184], [4.076, 2.496, 11.305], [8.358, 9.813, 6.194], [4.127, 9.036, 6.07], [3.829, 6.07, 5.988], [2.122, 2.226, 5.687], [6.327, 7.043, 11.103], [4.92, 1.257, 10.751], [5.762, 9.239, 5.898], [9.737, 8.702, 9.143], [9.74, 2.082, 18.025], [7.316, 7.19, 16.347], [4.564, 7.551, 17.092], [4.307, 9.899, 22.809], [0.805, 6.018, 24.289], [2.554, 2.062, 23.913], [4.167, 8.969, 18.669], [7.802, 4.655, 22.819], [6.206, 6.18, 20.174], [2.555, 7.314, 23.917], [9.545, 6.065, 22.338], [7.807, 8.463, 24.344], [9.543, 0.814, 22.326], [0.805, 8.46, 24.34], [4.176, 10.142, 20.649], [0.804, 4.652, 22.815], [7.837, 10.156, 20.744], [6.051, 7.741, 14.933], [7.571, 2.0, 19.705], [6.058, 8.784, 22.528], [5.862, 4.721, 18.776], [2.554, 6.064, 22.334], [0.892, 7.486, 20.494], [0.753, 8.896, 18.989], [7.802, 3.21, 24.342], [7.804, 9.901, 22.81], [9.551, 3.538, 22.526], [9.606, 6.162, 20.198], [9.554, 8.784, 22.525], [0.804, 9.9, 22.811], [7.799, 0.768, 24.284], [0.929, 4.928, 20.558], [7.879, 8.769, 19.107], [0.801, 10.195, 20.638], [9.55, 2.064, 23.912], [6.053, 3.538, 22.528], [2.489, 1.0, 20.243], [6.056, 6.067, 22.336], [2.364, 7.696, 18.427], [4.659, 9.87, 16.535], [0.73, 3.456, 18.64], [6.973, 5.265, 15.937], [4.306, 0.765, 24.282], [2.556, 3.535, 22.523], [0.805, 3.208, 24.335], [9.385, 1.162, 20.202], [6.052, 0.815, 22.324], [4.305, 8.459, 24.34], [7.781, 7.449, 20.639], [2.555, 8.785, 22.525], [9.773, 4.879, 18.579], [6.056, 7.314, 23.922], [2.745, 5.162, 18.421], [4.199, 3.711, 19.096], [6.053, 2.061, 23.912], [7.876, 4.922, 20.614], [2.52, 2.58, 19.053], [0.797, 0.767, 24.282], [6.06, 0.783, 20.284], [7.841, 9.256, 17.004], [2.541, 6.344, 20.189], [6.019, 9.824, 18.892], [3.43, 7.455, 14.934], [4.461, 2.765, 17.134], [7.802, 6.018, 24.3], [9.554, 7.315, 23.921], [4.302, 3.207, 24.342], [4.305, 4.651, 22.816], [2.552, 0.812, 22.33], [3.293, 1.841, 15.194], [4.305, 6.017, 24.291], [4.174, 4.934, 20.722], [1.392, 6.789, 12.958], [9.068, 0.343, 16.864], [4.618, 10.45, 11.665], [5.149, 1.14, 15.784], [9.464, 10.212, 18.812], [2.894, 6.421, 16.712], [6.909, 10.113, 12.754], [7.77, 3.792, 17.805], [1.043, 6.697, 16.144], [0.536, 2.227, 20.314], [3.474, 4.681, 15.687], [2.517, 10.214, 18.682], [4.446, 7.405, 19.973], [1.277, 0.563, 13.937], [9.532, 1.169, 15.107], [4.608, 2.128, 20.217], [9.146, 7.27, 15.758], [6.937, 7.064, 18.341], [5.42, 5.094, 13.963], [6.933, 5.76, 11.929], [7.956, 2.273, 14.264], [9.607, 7.663, 18.799]]}, "run_times": ["melt and quench of 2 cells with the learned potential PET-MAD, 64 runs (166 atoms): 2,729 to 7,114 s each on 4 vCPUs (AMD EPYC, Intel Xeon).", "r²SCAN relaxation, 127 runs (166 atoms): 375 to 3,554 s each on 16 vCPUs (AMD EPYC, Intel Xeon).", "HSE06 single point, 3 runs (166 atoms): 745 to 1,917 s each on 16 vCPUs (AMD EPYC, Intel Xeon)."]}